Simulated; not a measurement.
{"formula": "PtIn2", "space_group": "Fm-3m", "property": "lattice thermal conductivity", "of": {"temperature_K": 300}, "method": {"name": "the phonons' Boltzmann equation with three-phonon, four-phonon and isotope scattering but none by electrons, and wave-like tunnelling between branches, on forces from r²SCAN", "program": "The DFT code, phono3py 4.13 and FourPhonon 1.3, with our own scripts for the force constants", "known_error": "In our test on six metals, against the lattice's part in published calculations that have the electrons' scattering, three came within 15% and three were about 2 to 4 times too high, and four carbides and nitrides that we checked for their high values were 4 to 9 times too high."}, "notes": ["The conductivity is a mean over directions, for the perfect lattice as it is at 0 K, whether or not that survives to this temperature.", "The force constants were fitted to the forces in 70 randomly displaced supercells, without the long-range forces of Born charges, which need a gap.", "In r²SCAN the crystal has no gap, or one of under 0.1 eV. Heat that electrons carry, which is most of a good metal's, is left out, and so is their scattering of phonons. In our test, InAs, InSb and black phosphorus, whose calculated gaps are under 0.1 eV, came within 13% of their measured conductivities. Cu, TiC and θ-TaN came within 15% of the lattice's part in published calculations that have that scattering, but W was 4 times as high. Al was about 2 to 3.5 times as high as published even without it.", "The strongest bonds set the cubic forces' share, which says little of a loosely held atom.", "The carriers' medians are weighted by the heat that each mode carries, and that of the free path needn't be the product of the other two. These medians follow whichever modes still carry the heat, so more scattering can raise them.", "Branches are counted from the lowest at each wavevector.", "The phonons' mesh has 4,913 wavevectors, and a listed mode's share of the heat is that of all its equivalent wavevectors together. The modes nearest Γ also stand for the longer waves that the mesh misses, so their shares, and those of the lowest frequencies, depend on the mesh.", "Tunnelling between branches is in the conductivity, and is left out of the shares of the heat and of the medians. Tunnelling isn't calculated again for any figure in grains, with one isotope or without four-phonon scattering.", "The grains' walls are taken to scatter every phonon.", "The heat capacity and the diffusivity too are the vibrations' alone.", "The supercells' electrons are smeared by 0.2 eV, which weakens any anomaly that comes from the Fermi surface.", "Wavevectors q are in the reciprocal axes of the conventional cell.", "The values leave out spin–orbit coupling."], "caution": "Some of these results are doubtful; see the notes after them.", "structure": {"cell": {"a": 6.404}, "sites": [["Pt", "4a", 0, 0, 0], ["In", "8c", 0.25, 0.25, 0.25]], "relaxed_in": "r²SCAN", "starting_structure": "a measured one from the Crystallography Open Database"}, "values": {"conductivity_W_per_m_K": 5.4, "isotopically_pure_conductivity_W_per_m_K": 5.4, "conductivity_in_100_nm_grains_W_per_m_K": 3.5, "lattice_thermal_diffusivity_mm2_per_s": 2.9, "isochoric_heat_capacity_MJ_per_m3_K": 1.84, "heat_carriers": {"median_free_path_nm": 31, "median_speed_km_per_s": 1.6, "median_lifetime_ps": 15, "percent_of_heat_capacity_that_carries_half_the_heat": 1.7}, "frequency_below_which_heat_is_carried_cm-1": {"50%": 43, "90%": 116}, "percent_of_heat_by_frequency_cm-1": {"0 to 20": 23, "20 to 40": 25, "40 to 60": 16, "60 to 80": 14, "80 to 100": 6, "100 to 120": 7, "120 to 140": 5, "over 140": 3}, "percent_of_heat_by_branch": {"1": 23, "2": 25, "3": 35, "4": 4, "5": 4, "6": 6, "7 to 9": 3}, "modes_that_carry_the_most_heat": [{"branch": 3, "at": "q = (1/17, 1/17, 1/17)", "equivalent_wavevectors": 8, "frequency_cm-1": 20, "speed_km_per_s": 3.7, "lifetime_ps": 160, "percent_of_heat": 7.5}, {"branch": 3, "at": "q = (2/17, 0, 0)", "equivalent_wavevectors": 6, "frequency_cm-1": 23, "speed_km_per_s": 3.6, "lifetime_ps": 120, "percent_of_heat": 3.9}, {"branch": 3, "at": "q = (3/17, 1/17, 1/17)", "equivalent_wavevectors": 24, "frequency_cm-1": 37, "speed_km_per_s": 3.5, "lifetime_ps": 37, "percent_of_heat": 3.3}, {"branch": 2, "at": "q = (1/17, 1/17, 1/17)", "equivalent_wavevectors": 8, "frequency_cm-1": 9, "speed_km_per_s": 1.7, "lifetime_ps": 260, "percent_of_heat": 2.6}, {"branch": 1, "at": "q = (1/17, 1/17, 1/17)", "equivalent_wavevectors": 8, "frequency_cm-1": 9, "speed_km_per_s": 1.7, "lifetime_ps": 260, "percent_of_heat": 2.6}, {"branch": 3, "at": "q = (2/17, 2/17, 0)", "equivalent_wavevectors": 12, "frequency_cm-1": 32, "speed_km_per_s": 3.5, "lifetime_ps": 46, "percent_of_heat": 2.4}, {"branch": 1, "at": "q = (3/17, 1/17, 1/17)", "equivalent_wavevectors": 24, "frequency_cm-1": 17, "speed_km_per_s": 1.6, "lifetime_ps": 94, "percent_of_heat": 1.9}, {"branch": 2, "at": "q = (3/17, 1/17, 1/17)", "equivalent_wavevectors": 24, "frequency_cm-1": 17, "speed_km_per_s": 1.7, "lifetime_ps": 85, "percent_of_heat": 1.8}], "heat_capacity_weighted_anharmonic_linewidth_percent_of_frequency": 1.7, "cubic_forces_at_classical_thermal_displacements_percent_of_harmonic": 24, "four_phonon_percent_of_heat_carrying_phonons_scattering": 10, "tunnelling_percent_of_conductivity": 1}, "ground_state": {"method": "r²SCAN", "program": "dft", "energy_above_hull_meV_per_atom": 0, "magnetic_order": "none"}, "notes_on_the_results": {"notes": ["Its phonons live so long that scattering by electrons, which is left out, may well dominate. So the conductivity may be several times too high, and fall too fast with temperature.", "The conductivity would be 13% higher without four-phonon scattering, and 3% lower in the relaxation-time approximation.", "Our own correction for the longest sound waves, which phono3py's mesh samples poorly, gives 10% of the conductivity.", "A separate calculation of its harmonic spectrum, by frozen waves, found no imaginary mode at its own wavevectors."]}, "run_times": {"this_property": ["Drawing of randomly displaced supercells: 1 s on 4 vCPUs (Intel Xeon).", "r²SCAN single point, 74 runs: from 7 s (18 atoms, 48 k-points) to 34 s (30 atoms, 80 k-points) on 16 vCPUs (AMD EPYC), summing to 20 min.", "phono3py and FourPhonon, phonon Boltzmann transport with three-phonon scattering and randomly sampled four-phonon processes, after a fit of force constants to given forces (3 atoms, 4,913 three-phonon q-points): 74 s on 16 vCPUs (AMD EPYC).", "Together these used 5.7 vCPU-hours."]}}